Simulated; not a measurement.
{"formula": "PdAu2Sb6", "space_group": "P-31m", "property": "Bader charges", "method": {"name": "r²SCAN+rVV10, with Bader's analysis of the density", "program": "our DFT code", "known_error": "In our tests on over 100 crystals, our DFT code's and VASP's mean charges of an element differed by 0.01 e in the median, and by about 0.3 e at most, in perchlorates, where our DFT code's match a calculation with all the electrons."}, "notes": ["A Bader charge is not an oxidation state: in a salt it's usually smaller, and in an alloy it also counts how the atoms share the space.", "Our own script averages the atoms' charges, and gives any maximum of the density on a bond between two like atoms of a non-metal or metalloid to those atoms.", "Electrons between the atoms, as in an electride, count as an atom's unless the density has a maximum there.", "The values leave out spin–orbit coupling."], "structure": {"cell": {"a": 7, "c": 5.388}, "sites": [["Pd", "1a", 0, 0, 0], ["Au", "2d", "1/3", "2/3", 0.5], ["Sb", "6k", 0.3574, 0, 0.2027]], "relaxed_in": "r²SCAN+rVV10", "starting_structure": "a calculated one from the Alexandria database"}, "values": {"mean_charges_e": {"Pd": -0.45, "Au": -0.67, "Sb": 0.3}, "mean_basin_volumes_Å3": {"Pd": 22.2, "Au": 23.6, "Sb": 26.6}}, "ground_state": {"method": "r²SCAN+rVV10", "program": "our DFT code", "energy_above_hull_meV_per_atom": 68, "magnetic_order": "none"}, "run_times": {"this_property": ["Our DFT code, r²SCAN+rVV10 single point with Bader charges (9 atoms, 441 k-points): 31 s on 4 vCPUs (AMD EPYC)."]}}